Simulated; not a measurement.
{"formula": "Sr(NH3)2Cl2", "space_group": "C2/m", "property": "Bader charges", "method": {"name": "r²SCAN+rVV10, with Bader's analysis of the density", "program": "our DFT code", "known_error": "In our tests on over 100 crystals, our DFT code's and VASP's mean charges of an element differed by 0.01 e in the median, and by about 0.3 e at most, in perchlorates, where our DFT code's match a calculation with all the electrons."}, "notes": ["A Bader charge is not an oxidation state: in a salt it's usually smaller, and in an alloy it also counts how the atoms share the space.", "Our own script averages the atoms' charges, and gives any maximum of the density on a bond between two like atoms of a non-metal or metalloid to those atoms.", "The remaining notes are on the crystal's structure and ground state.", "The gap in r²SCAN+rVV10 is typically 20 to 30% too narrow, by our tests."], "values": {"mean_charges_e": {"Sr": 1.64, "N": -1.22, "H": 0.41, "Cl": -0.81}, "mean_basin_volumes_Å3": {"Sr": 18.8, "N": 20.4, "H": 4.1, "Cl": 37.6}}, "structure": {"cell": {"a": 12.945, "b": 4.345, "c": 5.982, "beta": 94.23}, "sites": [["Sr", "2a", 0, 0, 0], ["N", "4i", 0.1386, 0, 0.3475], ["H", "4i", 0.2117, 0, 0.2946], ["H", "8j", 0.1338, 0.1856, 0.4503], ["Cl", "4i", 0.3921, 0, 0.2009]], "relaxed_in": "r²SCAN+rVV10", "starting_structure": "a calculated one from the Alexandria database"}, "ground_state": {"method": "r²SCAN+rVV10", "program": "our DFT code", "energy_above_hull_meV_per_atom": 0, "magnetic_order": "none"}, "notes_on_the_results": {"notes": ["The basins leave out 5% of the cell, where the density is under 0.001 electrons per bohr³.", "The remaining notes are on the crystal's structure and ground state.", "The crystal's relaxation began in space group P-1 with 11 atoms in the primitive cell, and ended within 0.03 Å of the higher symmetry of space group C2/m."]}, "run_times": {"this_property": ["Our DFT code, r²SCAN+rVV10 single point with Bader charges (11 atoms, 270 k-points): 11 s on 16 vCPUs (Intel Xeon)."]}}